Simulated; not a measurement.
{"fragment": "O2", "formula": "O2", "covered_by": "(EtCp)*, 2 in the cell, or 1.2 a nm²", "abbreviations": {"EtCp": "ethylcyclopentadienyl, C7H9"}, "face": "Ir(111)", "about": "Part of a network of reactions for the thermal atomic layer deposition of Ir on itself. The slab was cut from the crystal at rev-vdW-DF2's lattice (a = 3.859 Å), and is 11.1 Å thick, with its lowest 67% of atoms held. In rev-vdW-DF2's tests of this slab with Cl, CO and an adatom, a finer k-mesh than the energies' moved an energy of adsorption by up to 0.02 eV (1.0%), a wider cell (where the site was the same) by 0.05 eV (2.3%), and more held layers by 0.06 eV (2.9%), where the percentages are of those energies' mean size.", "method": "Plane-wave PAW DFT in our DFT code. rev-vdW-DF2 made the structures and vibrations, from starts that learned potentials proposed, and r²SCAN+rVV10, optB88-vdW and RPBE are single points on those structures. optB88-vdW is close kin to rev-vdW-DF2, so their agreement shows little. RPBE has no dispersion, so it binds large fragments too weakly, to the slab and to each other. A star marks what is adsorbed. Energies are electronic, with no zero-point energy unless they say so. PET-MAD ran with D3 dispersion. The slab is Ir150, with its lowest 100 atoms held, in a cell of 1.61 nm² by 30 Å, with a dipole correction. Its k-mesh is 2×2 shifted for structures and 3×3 shifted for energies, which are extrapolated from a Gaussian smearing of 0.2 eV. Each energy had a search for lower electronic states. rev-vdW-DF2's also tested for a magnet, and the other methods have spin only where it found one. In a bond or a structure the slab's atoms are marked (s) and the layer's (l), and z is from the slab's highest atom under the layer alone. Atoms count as bonded within 1.22 times the sum of their covalent radii plus 0.1 Å, and hollows of different stacking aren't told apart. Wavenumbers are with the slab held still, so by the reduced mass the stretch of a bond to one of its atoms is too low, by up to about half where that atom is much the lighter. The layer is held still too, so the stretch of a heavy atom's bond to one of its light atoms can be several times too low. The layer's copies are spectators, and whatever the equation names is added to them. Every structure has that same count, which stay whole on the slab but are arranged anew, and its energy is taken against the layer alone, as its own search arranged it, which needn't be the lowest way. What is added can squeeze the spectators into the rest of a small cell, which can cost more than on a wide face at this coverage. Only a metal atom that is added, bare or in a complex, may bond to spectators, and not if one of its ligands is their like. Any other bond to one counts as another species, and so as another step. Whether such a layer would form, or last at a process's temperature, isn't tested here.", "the_layer_alone_in_rev-vdW-DF2": {"copies_by_their_bonds": {"C to 1 Ir (×5)": 2}}, "known_errors": ["Against 9 binding energies of H, O and small molecules on Ru, Rh and Ir, derived from measurements, the mean absolute error was 0.33 eV (29% of the mean size) in rev-vdW-DF2, 0.49 (43%) in r²SCAN+rVV10, 0.33 (29%) in optB88-vdW and 0.29 (25%) in RPBE. In rev-vdW-DF2, all of them were too strong. RPBE's error is mostly that of NH₃ and two alkanes, which it binds too weakly or not at all. In rev-vdW-DF2, 7 differences between them of over 0.2 eV (0.61 on average) were 25% off, and 100% had the right sign. So rev-vdW-DF2 missed our pass mark (0.2 eV and 25%, with differences under 50% off and 85% right in sign). Trends between faces are barely tested. No measured case had a halogen, a precursor or a large ligand, or was on Mo or a compound.", "That check is of clean faces. Among spectators only two values were checked, water's binding among O on Ru and CO's barrier to burning among O on Rh (with 0.44 of a layer, against the measured 0.5), and the mean absolute error was 0.18 eV (20% of the mean size) in rev-vdW-DF2, 0.33 (37%) in r²SCAN+rVV10, 0.18 (21%) in optB88-vdW and 0.27 (30%) in RPBE. These are too few for a pass.", "A lower arrangement may exist. A fragment that is no step's reactant has seldom had such a start.", "Of 161 random states and tops on covered faces, a search twice as long from another seed found one lower by over 0.1 eV for 29 (18%), by 1.12 eV at most, and only a higher one for 25. It found one for 1 of the 2 that had none.", "In 14 random cases with no spin in the narrower cells, VASP's r²SCAN+rVV10 gave the saddles' heights over their two ends within 0.008 eV of this program's on average (1.0% of their mean size), and 0.04 eV at worst."], "search": "The learned potential PET-MAD relaxed 56 starts, and then 32 changes to the lowest. The starts brought the free molecule down onto the layer or into a hole in it, or took its poses from the clean face, so a lower form may lie behind a barrier. Some were set aside, as it bonded to a spectator (8 starts). Another learned potential relaxed the lowest again. DFT relaxed 4 of the proposed structures.", "reaction": "O2(g) → O2*", "its_energy_eV": {"covered": {"rev-vdW-DF2": -1.74, "r²SCAN+rVV10": -1.7, "optB88-vdW": -1.78, "RPBE": -0.92, "range": "0.86 eV, 56% of their mean size (0.08 eV without RPBE)", "signs": "agree"}, "clean": {"rev-vdW-DF2": -1.59, "r²SCAN+rVV10": -1.55, "optB88-vdW": -1.61, "RPBE": -0.87}}, "rise_from_the_clean_face_eV": {"rev-vdW-DF2": -0.15, "r²SCAN+rVV10": -0.16, "optB88-vdW": -0.18, "RPBE": -0.05, "range": "0.13 eV, 96% of their mean size (0.03 eV without RPBE)", "signs": "agree"}, "in_rev-vdW-DF2": {"bonded": "O to 1 Ir (×2)", "bonded_on_the_clean_face": "O to 1 Ir (×2)", "bonds_to_the_slab_Å": {"O1–Ir(s)": [1.98], "O2–Ir(s)": [1.98]}, "own_bonds_Å": {"O1–O2": 1.44}, "bader_charge_e": -0.78, "bader_charges_e": {"O1": -0.39, "O2": -0.39}, "work_function_eV": {"the_layer_alone": 4.25, "with_it": 4.39}, "wavenumbers_cm-1": "143 220 257 432 569 639", "to_the_nearest_spectators_Å": ["O2–H(l) 2.62", "O2–H(l) 2.87"], "structure_Å": "O1 0.00 0.00 1.76; O2 0.70 -1.26 1.75; Ir(s) -0.32 0.55 -0.12; Ir(s) 1.04 -1.76 -0.14; H(l) 2.56 0.51 2.24; H(l) 0.92 -4.07 2.30"}, "notes": ["Some of the clean face's values are from a cell of another width."], "run_times": ["a search for a fragment's layers with the learned potential PET-MAD (262 atoms): 4,219 s on 16 vCPUs (AMD EPYC).", "anneals by molecular dynamics, and relaxations with a learned potential, and not DFT (182 atoms): 118 s on one shared H100.", "relaxations with a learned potential, and not DFT, 2 runs (182 to 184 atoms): 2 s each on one shared H100.", "rev-vdW-DF2 relaxation of a slab in our DFT code, 9 runs (182 to 184 atoms): 279 to 2,044 s each on 16 vCPUs (AMD EPYC, Intel Xeon).", "a run of our DFT code that needed more memory, 3 runs (182 to 184 atoms): 237 to 392 s each on 16 vCPUs (AMD EPYC).", "rev-vdW-DF2 single point on a slab in our DFT code, with a search for lower electronic states, 3 runs (182 to 184 atoms): 706 to 2,561 s each on 32 vCPUs (AMD EPYC, Intel Xeon).", "a search for a fragment's poses with the learned potential PET-MAD (152 atoms): 382 s on 16 vCPUs (Intel Xeon).", "a search for a fragment's poses among spectators with the learned potential PET-MAD (184 atoms): 757 s on 16 vCPUs (Intel Xeon).", "r²SCAN+rVV10 single point on a slab in our DFT code, with a search for lower electronic states, 2 runs (182 to 184 atoms): 645 to 803 s each on 16 vCPUs (AMD EPYC).", "optB88-vdW single point on a slab in our DFT code, with a search for lower electronic states, 2 runs (182 to 184 atoms): 524 to 929 s each on 16 vCPUs (Intel Xeon).", "RPBE single point on a slab in our DFT code, with a search for lower electronic states, 2 runs (182 to 184 atoms): 271 to 636 s each on 16 vCPUs (AMD EPYC, Intel Xeon).", "rev-vdW-DF2 single point on a slab in our DFT code, with a search for lower electronic states (182 atoms): 318 s on 16 vCPUs (Intel Xeon).", "rev-vdW-DF2 force constants of an adsorbate by finite differences in our DFT code (184 atoms): 1,222 s on 16 vCPUs (AMD EPYC)."]}